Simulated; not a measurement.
{"formula": "HfZr3Cu2", "space_group": "P4/mmm", "property": "electric field gradients and quadrupole couplings", "method": {"name": "r²SCAN", "program": "dft", "known_error": "In our tests on 74 crystals, none a known magnet or with a U, 83 quadrupole couplings lay typically 10% from the measured ones, but small ones can be far off, and in four salts with nearly degenerate d orbitals Fe's Mössbauer splittings were mostly 1.6 to 3 times too large."}, "notes": ["The gradients are for atoms at rest. Vzz is the tensor's principal value of largest size. A coupling is the size of eQVzz/h, for the isotope's tabulated quadrupole moment Q (Stone, IAEA, INDC(NDS)-0833, 2021). A site's number counts its element's sites in the structure's order.", "Spin–orbit coupling is left out, which can move the gradients at and beside Hf. In our tests it moved some heavy elements' by next to nothing, and Bi's in Bi₂Se₃ by over half.", "The gradients are those of the magnetic state, whose order, uneven filling of the orbitals or slight distortion can give a site a gradient or an asymmetry that the structure's symmetry forbids. Where it makes a site's atoms differ, the largest is given. An NQR line leaves out the hyperfine field of that order, which would split it.", "The remaining notes are on the crystal's structure and ground state.", "r²SCAN can give a metal moments that are too large, or that the real one lacks, and can choose the wrong order."], "caution": "Some of these results are doubtful; see the notes after them.", "structure": {"cell": {"a": 3.219, "c": 11.069}, "sites": [["Hf", "1a", 0, 0, 0], ["Zr", "1d", 0.5, 0.5, 0.5], ["Zr", "2h", 0.5, 0.5, 0.1955], ["Cu", "2g", 0, 0, 0.3484]], "relaxed_in": "r²SCAN", "starting_structure": "a calculated one from the Alexandria database"}, "values": {"sites": {"Hf": {"Vzz_1e21_V_per_m2": 1.98, "asymmetry": 0.0, "isotope": "177Hf", "quadrupole_coupling_size_MHz": 161, "highest_NQR_line_MHz": 34.5}, "Zr1": {"Vzz_1e21_V_per_m2": 0.04}, "Zr2": {"Vzz_1e21_V_per_m2": 0.72, "asymmetry": 0.0, "isotope": "91Zr", "quadrupole_coupling_size_MHz": 3.05, "highest_NQR_line_MHz": 0.915}, "Cu": {"Vzz_1e21_V_per_m2": -1.19, "asymmetry": 0.0, "Vzz_axis": "along c", "isotope": "63Cu", "quadrupole_coupling_size_MHz": 6.32, "highest_NQR_line_MHz": 3.16}}}, "ground_state": {"method": "r²SCAN", "program": "dft", "energy_above_hull_meV_per_atom": 59, "magnetic_order": "ferromagnetic", "kind_of_order_is_decided_in_this_method": false}, "notes_on_the_results": {"notes": ["By Löwdin's projections, Cu's d orbitals hold 9.66 electrons, and dxy + dx²−y² − (dxz + dyz)/2 − dz² is −0.01, with z along the axis of Vzz. These counts move charge from anions to cations, so they compare only between sites with like neighbours, and to about 0.03 electron. A positive imbalance makes Vzz more positive, but uneven p orbitals, which aren't counted, often outweigh it.", "At Hf, Zr1 and Zr2, a coarser mesh of k-points may change the gradient by up to a quarter, or by 0.04 × 10²¹ V/m² where it is small.", "At Zr1 the asymmetry comes out as 0.00, and 91Zr's coupling and highest NQR line as 0.164 and 0.049 MHz. Only Vzz is given as a value, and it shows only that the gradient is near zero, since in a metal so small a one may be mostly the k-mesh's noise.", "The remaining notes are on the crystal's structure and ground state.", "Another structure of this formula, one from OQMD in space group P4mm, lies 59 meV per atom below the crystal.", "The magnetic order is undecided, since the lowest states are too close to rank with confidence."]}, "run_times": {"this_property": ["r²SCAN single point with electric field gradients, 2 runs (6 atoms, spin-polarised): 31 s (3,240 k-points) and 41 s (1,568 k-points) on 16 vCPUs.", "r²SCAN single point (6 atoms, 968 k-points, spin-polarised): 91 s on 4 vCPUs (Intel Xeon).", "Together these used 25 vCPU-minutes."]}}